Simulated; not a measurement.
{"property": "migration barrier of a dopant or an impurity", "host": "TiC", "host_structure": "rock-salt", "guest": "Ni", "defect": "Ni on a site of Ti, paired with a vacancy of Ti", "definition": "The highest point of the lowest path that was found on which the guest can travel without end in at least one direction, counted from the defect's lowest form (a form is a relaxed local minimum). As for diffusion in equilibrium, the path needn't pass through that form, though a guest that starts there has to get out of it first. In r²SCAN that form isn't the plain pair here, but the same atoms rearranged: Ni 0.3 Å from a site of Ti, with a site of C empty 2.2 Å from its own, and a host atom on another element's site. Only paths on which the vacancy stays within 4.4 Å of the guest's site count, so the path has any way that the vacancy needs round the guest as well as their exchange. At most one host atom may be on a site of another element, and it has to stay near the guest. It leaves out the energy to form the vacancy.", "method": "Plane-wave PAW DFT in our DFT code, on the host's r²SCAN lattice, with the supercell fixed and all atoms free. Forms were relaxed from many starts and joined by climbing-image elastic bands, in r²SCAN at 420 eV, in 128 sites with 2×2×2 k-points. In all it took 58 relaxations and 90 bands in r²SCAN. r²SCAN's barrier is from single points on the deciding structures, at 520 eV with 4×4×4 k-points. It has no spin polarisation. There is no zero-point, thermal, spin–orbit or added dispersion term.", "known_errors": "r²SCAN missed 10 measured activation energies of solutes in Cu and Al by 0.23 eV on average (at worst 0.56 too low). No other host was checked. The search can miss a lower form or path. A second one, with other random starts and twice the effort, moved 3 of 97 barriers by over 0.1 eV. VASP, on the same structures, came within 0.02 eV of 18 r²SCAN barriers of closed-shell defects in hosts with a gap, on average, and 0.11 at worst.", "doubts": ["The C atoms round a vacancy of Ti can bond to each other in many ways, of which a search meets only some. A missed form would make this barrier too low, and a missed path too high. Going by like guests in r²SCAN, those errors could reach about 1 and 2 eV.", "Some of these results are doubtful; see the notes after them."], "migration_barrier_eV": {"r2SCAN": 5.88}, "r2SCAN_barrier_is_for_travel": "in all three dimensions", "highest_hop_in_which_the_guest_moves": {"top_over_the_lowest_form_eV": {"r2SCAN": 5.63}, "top_over_its_own_lower_end_in_r2SCAN_as_relaxed_eV": 2.93}, "directions": {"about": "These are r²SCAN's as relaxed, and those by extent count from form A. Directions and planes are in the conventional cell, and stand for their equivalents, which together may span more dimensions than one path does. All but the lowest had a lighter search, and so are upper bounds.", "r2SCAN_barriers_by_extent_of_travel_eV": {"in all three dimensions": 5.87}}, "path": {"about": "Structures and energies here are r²SCAN's as relaxed, before the final single points, and energies count from form A. A letter stands for all of a form's copies by symmetry, and a hop may be taken either way. Up to five of the lowest forms are listed, with those on the path. Other atoms than those named may lie well off their sites. In this host, C atoms can leave their sites and bond to each other inside the vacancy of Ti, which a form's words don't show, so one that reads as the plain pair may not be.", "forms": {"A": {"r2SCAN_energy_eV": 0.0, "is": "Ni 0.3 Å from a site of Ti, with a site of C empty 2.2 Å from its own, and a host atom on another element's site. Nearest to the guest are 4 C at 1.99 to 2.09 Å."}, "B": {"r2SCAN_energy_eV": 0.56, "is": "Ni on a site of Ti, with a site of C empty 2.2 Å from its own, and a host atom on another element's site. Nearest to the guest are 4 C at 1.99 to 2.11 Å."}, "C": {"r2SCAN_energy_eV": 0.75, "is": "Ni 0.3 Å from a site of Ti, with a site of C empty 2.2 Å from its own, and a host atom on another element's site. Nearest to the guest are 4 C at 1.99 to 2.13 Å."}, "D": {"r2SCAN_energy_eV": 0.97, "is": "Ni on a site of Ti, with a site of C empty 2.2 Å from its own, and a host atom on another element's site. Nearest to the guest are 5 C at 2.08 to 2.23 Å."}, "E": {"r2SCAN_energy_eV": 1.32, "is": "Ni on a site of Ti, with a site of C empty 2.2 Å from its own, and a host atom on another element's site. Nearest to the guest are 5 C at 2.04 to 2.14 Å."}, "F": {"r2SCAN_energy_eV": 1.61, "is": "Ni on a site of Ti, with a site of C empty 3.8 Å from its own, and a host atom on another element's site. Nearest to the guest are 5 C at 2.02 to 2.15 Å."}, "G": {"r2SCAN_energy_eV": 2.63, "is": "Ni on a site of Ti, with a site of C empty 3.8 Å from its own, and a host atom on another element's site. Nearest to the guest are 6 C at 2.08 to 2.23 Å."}, "H": {"r2SCAN_energy_eV": 2.68, "is": "Ni on a site of Ti, with a site of C empty 3.8 Å from its own, and a host atom on another element's site. Nearest to the guest are 6 C at 2.08 to 2.20 Å."}, "I": {"r2SCAN_energy_eV": 3.02, "is": "Ni 0.4 Å from a site of Ti, with a site of C empty 2.2 Å from its own, and a host atom on another element's site. Nearest to the guest are 3 C at 1.93 to 1.97 Å."}, "J": {"r2SCAN_energy_eV": 3.29, "is": "Ni 0.5 Å from a site of Ti, with a site of Ti empty 3.1 Å from its own. Nearest to the guest are 4 C at 1.90 to 1.98 Å and 2 C at 2.26 to 2.35 Å."}, "K": {"r2SCAN_energy_eV": 4.07, "is": "Ni on a site of Ti, with a site of Ti empty 3.1 Å from its own. Nearest to the guest are 6 C at 2.06 to 2.21 Å."}, "L": {"r2SCAN_energy_eV": 4.44, "is": "Ni 0.5 Å from a site of Ti, with a site of Ti empty 3.1 Å from its own. Nearest to the guest are 4 C at 1.91 to 1.97 Å and 2 C at 2.28 to 2.35 Å."}, "M": {"r2SCAN_energy_eV": 4.64, "is": "Ni 0.7 Å from a site of Ti, with a site of Ti empty 3.1 Å from its own. Nearest to the guest are 4 C at 1.85 to 2.06 Å."}, "N": {"r2SCAN_energy_eV": 4.93, "is": "Ni 0.6 Å from a site of Ti, with a site of Ti empty 3.1 Å from its own. Nearest to the guest are 3 C at 1.89 to 1.96 Å and 1 Ti at 2.31 Å."}}, "hops": [{"hop": 1, "between": ["A", "I"], "largest_moves": "C by 2.0 Å", "r2SCAN_energies_along_it_eV": [0.0, 1.11, 3.68, 3.51, 3.49, 3.47, 3.02]}, {"hop": 2, "between": ["I", "N"], "largest_moves": "Ti by 2.2 Å", "r2SCAN_energies_along_it_eV": [3.02, 3.73, 3.87, 4.25, 4.27, 4.43, 5.13, 5.51, 5.11, 4.93]}, {"hop": 3, "between": ["N", "I"], "largest_moves": "C by 1.7 Å and Ti by 1.2 Å", "r2SCAN_energies_along_it_eV": [4.93, 5.3, 5.12, 4.44, 4.31, 4.16, 3.83, 3.67, 3.01]}, {"hop": 4, "between": ["A", "E"], "largest_moves": "C by 2.1 Å and C by 1.4 Å", "r2SCAN_energies_along_it_eV": [0.0, 0.32, 0.76, 1.28, 1.48, 1.7, 2.24, 1.65, 1.32]}, {"hop": 5, "between": ["E", "K"], "largest_moves": "C by 2.4 Å", "r2SCAN_energies_along_it_eV": [1.32, 1.6, 2.59, 2.98, 3.36, 3.82, 5.19, 4.61, 4.07]}, {"hop": 6, "between": ["K", "J"], "largest_moves": "C by 1.8 Å and Ni by 0.5 Å", "r2SCAN_energies_along_it_eV": [4.07, 4.63, 5.19, 4.73, 4.17, 3.67, 3.29]}, {"hop": 7, "between": ["J", "L"], "largest_moves": "C by 1.6 Å and C by 1.5 Å", "r2SCAN_energies_along_it_eV": [3.29, 3.53, 4.75, 4.82, 4.99, 5.35, 4.75, 4.46]}, {"hop": 8, "between": ["L", "M"], "largest_moves": "C by 1.7 Å and Ni by 0.7 Å", "r2SCAN_energies_along_it_eV": [4.44, 4.65, 5.59, 5.87, 5.77, 5.07, 4.65], "is_the_highest": true}, {"hop": 9, "between": ["H", "M"], "largest_moves": "Ni by 2.4 Å", "r2SCAN_energies_along_it_eV": [2.68, 2.91, 3.83, 4.82, 5.61, 5.2, 4.78, 4.64]}, {"hop": 10, "between": ["G", "H"], "largest_moves": "C by 1.6 Å", "r2SCAN_energies_along_it_eV": [2.63, 2.72, 3.92, 4.47, 4.1, 3.2, 2.72, 2.68]}, {"hop": 11, "between": ["F", "G"], "largest_moves": "C by 1.7 Å", "r2SCAN_energies_along_it_eV": [1.61, 1.75, 2.39, 3.31, 2.94, 2.63]}, {"hop": 12, "between": ["E", "F"], "largest_moves": "C by 1.7 Å", "r2SCAN_energies_along_it_eV": [1.32, 1.47, 1.92, 2.35, 1.86, 1.61]}], "a_sequence_of_hops_that_repeats": [1, 2, 3, 1, 4, 5, 6, 7, 8, 9, 10, 11, 12, 4], "at_the_highest_saddle": "Nearest to the guest are 4 C at 1.79 to 2.02 Å."}, "r2SCAN_as_relaxed_by_sites_in_the_supercell_eV": {"128": 5.87}, "structures": {"about": "The cells are the host's r²SCAN ones. The atoms are those within 4.5 Å of the guest, in Å from it, as r²SCAN relaxed them. The saddle needn't lie beside the lowest form.", "space_group": "Fm-3m (225)", "conventional_cell_ang": [[4.328, 0.0, 0.0], [0.0, 4.328, 0.0], [0.0, 0.0, 4.328]], "supercell_ang": [[0.0, 8.655, 8.655], [8.655, 0.0, 8.655], [8.655, 8.655, 0.0]], "lowest_form": ["Ni 0.00 0.00 0.00", "C 0.22 -1.98 0.00", "C -1.98 0.22 0.00", "C 0.25 0.25 2.06", "C 0.25 0.25 -2.06", "Ti -1.95 -1.95 0.00", "Ti 0.22 -1.93 2.12", "Ti -1.94 0.22 -2.13", "Ti -1.94 0.22 2.13", "Ti 0.22 -1.94 -2.14", "Ti 2.37 -2.06 -0.01", "Ti -2.07 2.37 0.00", "Ti 0.21 2.36 2.22", "Ti 2.36 0.21 -2.23", "Ti 2.38 0.19 2.22", "Ti 0.19 2.38 -2.23", "C -1.94 -1.94 2.15", "C -1.94 -1.94 -2.15", "C 2.37 -1.93 2.13", "C -1.93 2.37 2.14", "C 2.37 -1.93 -2.14", "C -1.93 2.37 -2.14", "C 2.43 2.33 1.89", "C 2.32 2.44 -1.90", "C 2.32 3.04 -0.58", "C 3.04 2.34 0.57", "Ti 0.20 -4.12 0.00", "Ti -4.12 0.20 0.00", "Ti 0.20 0.21 4.30", "Ti 0.21 0.20 -4.31"], "highest_saddle": ["Ni 0.00 0.00 0.00", "C -0.74 1.61 -0.26", "C -0.22 -1.80 -0.29", "C -0.21 0.54 1.86", "C 1.95 0.48 -0.25", "C -0.23 0.52 -2.45", "Ti 1.95 -1.68 -0.24", "Ti 1.94 0.49 1.88", "C -0.27 2.85 -0.28", "Ti -0.22 -1.63 -2.42", "Ti -2.34 -1.78 -0.24", "Ti -2.32 0.51 1.94", "Ti 1.93 0.51 -2.42", "C 2.02 -1.65 1.90", "Ti 1.98 2.67 -0.27", "Ti -0.23 2.73 1.96", "C -2.44 -1.62 1.86", "Ti -2.34 0.55 -2.52", "C 1.94 -1.64 -2.44", "Ti -0.23 2.72 -2.51", "C -2.37 -1.61 -2.40", "C 1.93 2.68 1.88", "Ti -2.48 2.89 -0.28", "Ti -0.21 -3.84 -0.26", "Ti -0.20 0.48 4.02", "C -2.39 2.70 1.89", "C 1.92 2.68 -2.42", "Ti 4.11 0.51 -0.28", "C 1.95 -3.82 -0.27", "C -0.22 -3.89 1.90", "C -2.40 2.71 -2.45", "C -0.21 -1.64 4.12", "C 4.12 -1.64 -0.28", "C -2.38 -3.80 -0.27"]}, "notes_on_the_results": {"doubts": ["The search reached its limit of time before it had tried every likely hop, so a lower path is likelier than usual."]}, "warnings_in_any_run_including_those_set_aside": {"cutoff_below_recommended": "The cutoff of 420 eV is below the recommended 500 eV.", "neb_electronic_states": "The barrier may be based on energies from two different electronic states.", "neb_end_point": "The last end point is at least 0.311 eV higher than another geometry on the same side of the energy maximum, so the barrier from this end point is underestimated.", "barrier_in_doubt": "The path is highest at an end point, so it has no barrier, to the accuracy of force_tolerance."}, "run_times": ["a stretch of the search, which is many r²SCAN relaxations and elastic bands, in our DFT code, 12 runs (127 atoms): 1,203 to 7,529 s each on 16 vCPUs (AMD EPYC).", "r²SCAN single point, at the higher cutoff and on the finer mesh, in our DFT code, 3 runs (127 atoms): 338 to 402 s each on 16 vCPUs (AMD EPYC)."]}